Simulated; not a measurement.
{"series": "Reductive elimination of H–X from IrHX2, in the gas", "what_changes": "the ligand X", "about": "These values are gathered from the members' own records, and the series may have further members that aren't given here. A pair of members is compared in the methods that have both. The methods disagree on it if two put it in opposite orders, each by more than any stated margin, and it's otherwise too close to tell if one is within that margin. Signs are counted likewise. A percentage is null where the mean size is within the margin. Agreement between methods doesn't show that they're right.", "quantities": [{"quantity": "the reaction's enthalpy at 298 K, in kJ/mol", "methods_and_checks": ["Single points, in Gaussian bases, on PBE0-D3(BJ) structures, with shared vibrational and spin–orbit terms. CCSD(T) is in a triple-zeta basis, with MP2's correction to quadruple zeta. A member may never have been made. The check that follows covers only the members that are marked as within it. On 16 measured enthalpies of reductive elimination (of H2, CH4, SiH4 or a halogen, mostly from groups 13 and 14), ωB97M-V is off by a mean of 11 kJ/mol (3.7%), and passes the marks that were set beforehand."], "members": [{"member": "IrHF2 (X = F)", "note": "IrF has a degenerate ground state, whose spin–orbit lowering (about 65 kJ/mol to first order) is treated only roughly, and may be missed in part or wholly. Every method shares that error. The DFT code warned of IrHF2 in CCSD(T) (reference not lowest), so that method's value is less sure. The DFT code warned of IrF in CCSD(T) (reference not lowest), so that method's value is less sure.", "ωB97M-V": 198.1, "PBE0-D3(BJ)": 213.6, "r²SCAN-D4": 238.4, "ωB97M(2)": 212.3, "CCSD(T)": 201.9}, {"member": "IrHCl2 (X = Cl)", "note": "IrCl has a degenerate ground state, whose spin–orbit lowering (about 63 kJ/mol to first order) is treated only roughly, and may be missed in part or wholly. Every method shares that error. The DFT code warned of IrHCl2 in CCSD(T) (reference not lowest), so that method's value is less sure. Its own record has more doubts.", "ωB97M-V": 221.7, "PBE0-D3(BJ)": 247.4, "r²SCAN-D4": 270.0, "ωB97M(2)": 243.3, "CCSD(T)": 236.3}, {"member": "IrHBr2 (X = Br)", "note": "IrBr has a degenerate ground state, whose spin–orbit lowering (about 64 kJ/mol to first order) is treated only roughly, and may be missed in part or wholly. Every method shares that error. The DFT code warned of IrHBr2 in CCSD(T) (reference not lowest), so that method's value is less sure. Its own record has more doubts.", "ωB97M-V": 232.6, "PBE0-D3(BJ)": 261.8, "r²SCAN-D4": 284.6, "ωB97M(2)": 260.8, "CCSD(T)": 252.7}], "agreement": {"margin": 4.0, "all methods": {"on_each_member's_sign": {"agree": 3, "disagree": 0}, "on_each_pair's_order": {"agree": 3, "disagree": 0}}, "PBE0-D3(BJ) against ωB97M-V": {"on_each_member's_sign": {"agree": 3, "disagree": 0}, "on_each_pair's_order": {"agree": 3, "disagree": 0}, "mean_difference": 23.5, "mean_absolute_difference_as_percent_of_the_mean_size": 10.8, "mean_absolute_difference_in_changes_between_members_as_percent_of_their_mean_size": 39.7}, "r²SCAN-D4 against ωB97M-V": {"on_each_member's_sign": {"agree": 3, "disagree": 0}, "on_each_pair's_order": {"agree": 3, "disagree": 0}, "mean_difference": 46.9, "mean_absolute_difference_as_percent_of_the_mean_size": 21.6, "mean_absolute_difference_in_changes_between_members_as_percent_of_their_mean_size": 33.9}, "ωB97M(2) against ωB97M-V": {"on_each_member's_sign": {"agree": 3, "disagree": 0}, "on_each_pair's_order": {"agree": 3, "disagree": 0}, "mean_difference": 21.3, "mean_absolute_difference_as_percent_of_the_mean_size": 9.8, "mean_absolute_difference_in_changes_between_members_as_percent_of_their_mean_size": 40.6}, "CCSD(T) against ωB97M-V": {"on_each_member's_sign": {"agree": 3, "disagree": 0}, "on_each_pair's_order": {"agree": 3, "disagree": 0}, "mean_difference": 12.8, "mean_absolute_difference_as_percent_of_the_mean_size": 5.9, "mean_absolute_difference_in_changes_between_members_as_percent_of_their_mean_size": 47.2}}}, {"quantity": "the saddle point's enthalpy over the separate reactants at 298 K, in kJ/mol", "methods_and_checks": ["Single points, in Gaussian bases, on PBE0-D3(BJ) structures, with shared vibrational and spin–orbit terms. CCSD(T) is in a triple-zeta basis, with MP2's correction to quadruple zeta. A member may never have been made. The check that follows covers only the members that are marked as within it. A check on 9 measured activation energies (of β-hydride elimination from alkyls of B, Al and Ga, and of the decay of SiH4, Si2H6 and GeH4) missed its marks, as only 5 gave a saddle in PBE0. With ωB97M-V added for such saddles, 9 of the same cases give one, and ωB97M-V is off by a mean of 10 kJ/mol (6.3%), and most on Si2H6, whose saddle lies under its products. Its changes between like molecules are 83% off, and too few are clear for a verdict."], "members": [{"member": "IrHF2 (X = F)", "note": "In enthalpy the saddle lies below the separate products, so parting those takes more than this barrier. IrF has a degenerate ground state, whose spin–orbit lowering (about 65 kJ/mol to first order) is treated only roughly, and may be missed in part or wholly. Every method shares that error. The DFT code warned of IrHF2 in CCSD(T) (reference not lowest), so that method's value is less sure. Its own record has more doubts.", "ωB97M-V": 148.0, "PBE0-D3(BJ)": 150.6, "r²SCAN-D4": 154.2, "ωB97M(2)": 154.5, "CCSD(T)": 149.6}, {"member": "IrHCl2 (X = Cl)", "note": "In enthalpy the saddle lies below the separate products, so parting those takes more than this barrier. IrCl has a degenerate ground state, whose spin–orbit lowering (about 63 kJ/mol to first order) is treated only roughly, and may be missed in part or wholly. Every method shares that error. The DFT code warned of IrHCl2 in CCSD(T) (reference not lowest), so that method's value is less sure. The DFT code warned of the saddle in CCSD(T) (reference not lowest), so that method's value is less sure.", "ωB97M-V": 127.1, "PBE0-D3(BJ)": 145.5, "r²SCAN-D4": 162.5, "ωB97M(2)": 139.8, "CCSD(T)": 140.8}, {"member": "IrHBr2 (X = Br)", "note": "In enthalpy the saddle lies below the separate products, so parting those takes more than this barrier. IrBr has a degenerate ground state, whose spin–orbit lowering (about 64 kJ/mol to first order) is treated only roughly, and may be missed in part or wholly. Every method shares that error. The DFT code warned of IrHBr2 in CCSD(T) (reference not lowest), so that method's value is less sure. The DFT code warned of the saddle in CCSD(T) (other roots), so that method's value is less sure.", "ωB97M-V": 133.3, "PBE0-D3(BJ)": 155.0, "r²SCAN-D4": 173.5, "ωB97M(2)": 151.0, "CCSD(T)": 151.3}], "agreement": {"margin": 4.0, "all methods": {"on_each_member's_sign": {"agree": 3, "disagree": 0}, "on_each_pair's_order": {"agree": 1, "disagree": 2}}, "PBE0-D3(BJ) against ωB97M-V": {"on_each_member's_sign": {"agree": 3, "disagree": 0}, "on_each_pair's_order": {"agree": 2, "disagree": 1}, "mean_difference": 14.2, "mean_absolute_difference_as_percent_of_the_mean_size": 10.5, "mean_absolute_difference_in_changes_between_members_as_percent_of_their_mean_size": 91.4}, "r²SCAN-D4 against ωB97M-V": {"on_each_member's_sign": {"agree": 3, "disagree": 0}, "on_each_pair's_order": {"agree": 1, "disagree": 2}, "mean_difference": 27.3, "mean_absolute_difference_as_percent_of_the_mean_size": 20.0, "mean_absolute_difference_in_changes_between_members_as_percent_of_their_mean_size": 162.7}, "ωB97M(2) against ωB97M-V": {"on_each_member's_sign": {"agree": 3, "disagree": 0}, "on_each_pair's_order": {"agree": 2, "disagree": 0, "too_close_to_tell": 1}, "mean_difference": 12.3, "mean_absolute_difference_as_percent_of_the_mean_size": 9.0, "mean_absolute_difference_in_changes_between_members_as_percent_of_their_mean_size": 53.6}, "CCSD(T) against ωB97M-V": {"on_each_member's_sign": {"agree": 3, "disagree": 0}, "on_each_pair's_order": {"agree": 2, "disagree": 0, "too_close_to_tell": 1}, "mean_difference": 11.1, "mean_absolute_difference_as_percent_of_the_mean_size": 8.2, "mean_absolute_difference_in_changes_between_members_as_percent_of_their_mean_size": 78.5}}}]}